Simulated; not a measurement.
{"formula": "Ca6TiO8", "space_group": "Fm-3m", "property": "large polarons", "method": {"name": "r²SCAN, by Fröhlich's model and Feynman's solution of it, from the band masses, the Born charges and the vibrations at Γ", "program": "dft", "known_error": "In our tests on six simple semiconductors and halides, the electrons' coupling lay within 20% of the value that follows from measurements in five (listed by Devreese, arXiv:cond-mat/0004497) and was half of it in CuCl (whose measured phonon we took from memory), and holes, edges of d or f bands and compounds of Pb, Bi or Po weren't tested."}, "notes": ["Masses are in electron masses, at the polar phonons' energy from each band edge, and α is the Fröhlich coupling. The model leaves out short-range forces, which can trap a carrier whatever its α.", "The remaining notes are on the crystal's structure and ground state.", "In a wide-gap oxide of Ti, V, Nb, Ta, Mo or W, the gap in r²SCAN is typically 0 to 15% below the measured edge of absorption, by our tests."], "structure": {"cell": {"a": 9.416}, "sites": [["Ca", "24d", 0, 0.25, 0.25], ["Ti", "4a", 0, 0, 0], ["O", "8c", 0.25, 0.25, 0.25], ["O", "24e", 0.2131, 0, 0]], "relaxed_in": "r²SCAN", "starting_structure": "a calculated one from the Alexandria database"}, "values": {"electron_frohlich_coupling": 4.18, "electron_polaron_binding_meV": 318, "electron_polaron_mass_m_e": 7.1, "hole_frohlich_coupling": 4.55, "hole_polaron_binding_meV": 349, "hole_polaron_mass_m_e": null, "mean_longitudinal_polar_phonon_meV": 72}, "ground_state": {"method": "r²SCAN", "program": "dft", "energy_above_hull_meV_per_atom": 15, "magnetic_order": "none"}, "notes_on_the_results": {"notes": ["ε∞ is 3.58 and ε₀ is 15.3, and 1/ε∞ − 1/ε₀, as a mean over directions, is 0.214. The longitudinal polar modes that screen most lie at about 76 meV.", "Electrons, at Γ: the conductivity mass is 2.6, and α uses ⟨√m⟩² = 2.0, over 3 bands. Summed over the polar modes, α is 4.18, and with a mean phonon of 72 meV the length √(ħ/2mω) is 5.2 Å. The polaron is bound by 318 meV, and its mass is 7.1. The bands' mixing, which is left out, would make the polaron heavier. By direction and band, the masses run from about 1.3 to 4.3 or more, so one mass stands for them only roughly. So heavy a carrier, with so short a length, may really be a small polaron, which this model doesn't describe.", "Holes, at Γ: the conductivity mass is 3.4, and α uses ⟨√m⟩² = 2.4, over 3 bands. Summed over the polar modes, α is 4.55, and with a mean phonon of 72 meV the length √(ħ/2mω) is 4.7 Å. The polaron is bound by 349 meV, and its mass is 11. The bands' mixing, which is left out, would make the polaron heavier. By direction and band, the masses run from about 0.57 to 4.9 or more, so one mass stands for them only roughly. So heavy a carrier, with so short a length, may really be a small polaron, which this model doesn't describe. The band is no ellipsoid, and by a rough estimate its warping could change the polaron's mass by over a fifth. So the polaron's mass counts as no value. Another valley at X, 0.11 eV further from the gap, is left out.", "Each band within 0.12 eV of an edge is calculated out to 0.4 Å⁻¹ from it, and interpolated smoothly between the calculated directions. The conductivity mass is from the carriers' mean squared speed in those bands, by Boltzmann's weights. Their kT is set to two fifths of the phonons' energy, so that a parabolic band's current would be carried at that energy.", "For the coupling and the range of masses, a band is taken as a parabola in each direction, which understates α and the polaron's mass where it flattens further out. Where it doesn't reach the phonons' energy, the parabola is fitted where it comes nearest to that, and is rough. In the coupling, a split-off band counts by its Boltzmann factor at 300 K, or is left out if it's over 0.04 eV away and flat in some direction. A polaron's mass is the conductivity mass times the factor that Feynman's whole solution gives for the ellipsoid that best fits its band."]}, "run_times": {"this_property": ["r²SCAN DFPT Γ-point phonons, permittivity and Born charges with their ground state (15 atoms, 4×4×4 k-mesh, further k-points of its own for the field's response): 2.3 min on 4 vCPUs (Intel Xeon Platinum 8259CL).", "r²SCAN single point with band energies, 4 runs (15 atoms, 4×4×4 k-mesh): from 9 s (bands at 9 k-points) to 18 s (bands at 49 k-points) on 4 vCPUs (AMD EPYC), summing to 50 s.", "Together these used 13 vCPU-minutes."]}}